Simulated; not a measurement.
{"formula": "C13H14N4O5", "space_group": "P-1", "property": "orbital make-up of the electronic states", "method": {"name": "r²SCAN+rVV10, with Löwdin's projections of the states", "program": "our DFT code", "known_error": "In our tests on 61 crystals, our DFT code and VASP agreed within 0.05 eV on a centre and 1 point on a share nine times in ten, but another choice of orbitals often changes a share by 10 to 60% of itself, and typically moves a centre by 0.1 eV, or by 0.3 for an early metal's d and 0.7 for a metal's p."}, "notes": ["Our DFT code projects the states on free atoms' orbitals, made orthogonal by Löwdin's method, and our own script averages over energy, so counts and shares are approximate.", "A shell's centre is the mean energy of the middle 80% of its filled states, over all its element's atoms, and its marks are the means around their 10% and 90% points. Its count includes its share of the bonds, so a formally empty shell has one too.", "Energies are from the valence-band top, and states are counted down to −12 eV. A shell may have gaps between its marks, so its centre is a mean and needn't be a level. Weight in a distant band can pull a mark far out, and the centre too.", "The shares of the highest filled and the lowest empty state are means over any states that are degenerate with them. Those within 0.3 eV can differ, since a flatter band nearby can outweigh that state.", "The rest of the states lies in shells that aren't named, such as most elements' outer s, or in no orbital, as between the atoms.", "The remaining notes are on the crystal's structure and ground state.", "In a crystal of molecules, the gap in r²SCAN+rVV10 was typically 35 to 45% narrower than by G₀W₀ in our tests."], "caution": "Some of these results are doubtful; see the notes after them.", "values": {"filled_shells": {"C 2p": {"electrons_per_atom": 2.8, "centre_eV": -5.28, "lower_mark_eV": -9.5, "upper_mark_eV": -1.4}, "H 1s": {"electrons_per_atom": 0.7, "centre_eV": -5.94, "lower_mark_eV": -10.0, "upper_mark_eV": -3.5}, "O 2p": {"electrons_per_atom": 4.5, "centre_eV": -3.44, "lower_mark_eV": -8.3, "upper_mark_eV": -0.8}, "N 2p": {"electrons_per_atom": 2.6, "centre_eV": -6.63, "lower_mark_eV": -9.6, "upper_mark_eV": -1.4}}, "shares_within_0.3_eV_of_the_valence_band_top_percent": {"C 2p": 45, "O 2p": 27, "N 2p": 22, "H 1s": 4, "the rest": 1}, "shares_within_0.3_eV_of_the_conduction_band_bottom_percent": {"O 2p": 46, "N 2p": 29, "C 2p": 22, "the rest": 3}, "shares_of_the_highest_filled_state_percent": {"C 2p": 44, "O 2p": 28, "N 2p": 24, "H 1s": 3, "the rest": 1}, "shares_of_the_lowest_empty_state_percent": {"O 2p": 46, "N 2p": 29, "C 2p": 22, "the rest": 3}}, "structure": {"cell": {"a": 7.538, "b": 8.137, "c": 10.721, "alpha": 96.91, "beta": 91.55, "gamma": 102.66}, "sites": [["C", "2i", 0.0092, 0.3362, 0.2855], ["C", "2i", 0.0636, 0.9234, 0.8451], ["C", "2i", 0.0791, 0.588, 0.7962], ["C", "2i", 0.1555, 0.8578, 0.9313], ["C", "2i", 0.1615, 0.6832, 0.9111], ["C", "2i", 0.2269, 0.8971, 0.4466], ["C", "2i", 0.2612, 0.4378, 0.97], ["C", "2i", 0.2697, 0.7319, 0.4395], ["C", "2i", 0.2897, 0.0058, 0.5642], ["C", "2i", 0.3416, 0.7184, 0.1069], ["C", "2i", 0.3634, 0.6811, 0.5324], ["C", "2i", 0.3875, 0.9548, 0.6578], ["C", "2i", 0.4257, 0.7953, 0.6425], ["H", "2i", 0.0551, 0.0551, 0.8544], ["H", "2i", 0.0718, 0.4009, 0.375], ["H", "2i", 0.0843, 0.1131, 0.3224], ["H", "2i", 0.0898, 0.4582, 0.7691], ["H", "2i", 0.1292, 0.3537, 0.9403], ["H", "2i", 0.2242, 0.9412, 0.0126], ["H", "2i", 0.2238, 0.6481, 0.3531], ["H", "2i", 0.2552, 0.7902, 0.1599], ["H", "2i", 0.3122, 0.3987, 0.055], ["H", "2i", 0.3532, 0.425, 0.8944], ["H", "2i", 0.3882, 0.6372, 0.1678], ["H", "2i", 0.3888, 0.5545, 0.5237], ["H", "2i", 0.4343, 0.0406, 0.7428], ["H", "2i", 0.4597, 0.8084, 0.0785], ["O", "2i", 0.1404, 0.9338, 0.3563], ["O", "2i", 0.2013, 0.239, 0.503], ["O", "2i", 0.2723, 0.2416, 0.7001], ["O", "2i", 0.4232, 0.154, 0.1624], ["O", "2i", 0.4375, 0.3966, 0.2766], ["N", "2i", 0.0196, 0.1729, 0.2599], ["N", "2i", 0.2421, 0.6125, 0.997], ["N", "2i", 0.252, 0.1713, 0.5904], ["N", "2i", 0.4723, 0.2539, 0.2602]], "relaxed_in": "r²SCAN+rVV10", "starting_structure": "a measured one from the Crystallography Open Database"}, "ground_state": {"method": "r²SCAN+rVV10", "program": "our DFT code", "energy_above_hull_meV_per_atom": 383, "magnetic_order": "none"}, "notes_on_the_results": {"notes": ["What a shell has below the lowest energy that is counted, as in the 2s bands of N, O and F, is left out, so its count can be short. That limit may run through a band here, so the marks and centres of H 1s may depend on it."]}, "run_times": {"this_property": ["Our DFT code, r²SCAN+rVV10 single point with density of states (72 atoms, 48 k-points, 336-point k-mesh for the density of states): 4.8 min on 16 vCPUs (Intel Xeon)."]}}